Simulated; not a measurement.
{"property": "capture of carriers at a defect's level", "host": "β-Si₃N₄", "formula": "Si3N4", "space_group": "P6_3/m", "defect": "Mg on a site of Si next to Ti on a site of Si", "symbol": "Mg_Si–Ti_Si", "level": "(0/-1)", "series": ["Capture at the levels of Mg_Si–Ti_Si in β-Si₃N₄", "Capture at the (0/-1) level of Mg_Si in β-Si₃N₄, alone and with a neighbouring defect", "Capture at the (0/-1) level of Ti_Si in β-Si₃N₄, alone and with a neighbouring defect"], "method": "Every value is calculated by DFT, and not measured, in our plane-wave PAW DFT code. Each is under its method's name: the screened hybrid HSE06; DD-r²SCAN, which is r²SCAN with a share of 1/ε∞ = 0.248 of unscreened exact exchange; the middle-range hybrid HISS; or plain r²SCAN, whose gap is too narrow. The cell has 168 sites, on r²SCAN's lattice, with one mean-value k-point and smooth cutoffs centred on 480 eV (HSE06 and HISS) and 510 eV (DD-r²SCAN and r²SCAN). Each charge's start came from a search of many sites, shapes and spins in r²SCAN and HSE06, on an earlier build. HSE06 relaxed those starts. To find two states that a downhill path joins, one charge's structure is then given the other charge and relaxed. Each method relaxed both states at those spins, and followed each along the line through the minima, with closed shells kept unpolarised. Lower electronic states were searched for at both minima's structures, and not at the other points. The points take a looser SCF tolerance than the default, which moved a test's energy by under 0.2 meV. Where the carrier leaves its orbital on the defect, the difference of the two curves is extended as a straight line. Levels have Kumagai and Oba's correction (Phys. Rev. B 89, 195205), and count from that method's own band edges. The ions beyond the cell are added, as a second vibration that a point charge displaces, to the relaxation energies, Huang–Rhys factors, light, barriers and cross-sections. Cross-sections follow Alkauskas, Yan and Van de Walle (Phys. Rev. B 90, 075202), on each method's anharmonic curves. All take HSE06's electron–phonon coupling with the bands within 26 meV of the edge, uncorrected for the cell's charge, and a point charge's Sommerfeld factor at HSE06's harmonic mean mass. That analysis is by our own code. There is no spin–orbit coupling, dispersion term, vibrational entropy or narrowing of the gap by vibrations.", "lab_check": {"result": "This kind missed most of the marks that were set before it was compared with measurements. Only its levels passed. The figures are HSE06's, mostly for Si, Ge and GaN, and no gate oxide or silicon nitride was checked.", "levels": "Passed in HSE06 and DD-r²SCAN, and missed in the other two. 55 of 57 were found, and missed by 0.13 eV on average (10% of the gap), and by up to 0.67. DD-r²SCAN's missed by 0.13, HISS's by 0.18 and r²SCAN's by 0.28. Differences within a host missed by 0.14 eV, which is 90% of their mean size, though those over 0.2 eV had the right sign in 93% of pairs. The only three in oxides (Ga₂O₃ and ZnO) were all about 0.4 eV too shallow (34 to 71% of their depth). HSE06's gaps of GaN and AlN are 8% too narrow, and the other hybrids' 5 to 16% too wide. Oxides' gaps may be further off.", "relaxation_energies": "Missed. 20 were too large by 0.17 eV on average (53% of the measured mean), as an offset and not a factor, and the other hybrids' were larger still. In GaN about 0.07 eV of that comes from how the measured ones are defined. Changes within a host were good to 28%, and those over 0.1 eV had the right sign in 96% of pairs. Ten phonon energies were 37% too low, largely as they leave out the ions beyond the cell.", "light": "Missed. All 16 energies were too low, by 0.45 eV on average (17%; DD-r²SCAN's missed by 12% and HISS's by 11%) and by up to 1.3 in ZnO, though changes over 0.2 eV within a host all had the right sign. Ten widths in GaN were within 11% on average, but their order was unreliable.", "cross_sections": "Missed badly. 30 of 44 got a value. The 16 that release under three times their relaxation energy were off by a median factor of 10, and by up to 10⁵. The other 14 were off by a median factor of about 6,000, and by up to 10¹⁰ or more, nearly all too low, as were all 7 at attractive centres.", "barriers": "Missed. The cross-sections' own had a value for only 11, which missed by 0.02 eV on average, or as much as their size. Of the 16 classical barriers on the curves, 8 were under 0.1 eV, and the rest were 0.12 to 2.3 eV. So a high barrier or a small cross-section here doesn't show that the real capture is slow."}, "known_error": "A random sample, of 69 levels of 25 defects, was repeated in HSE06 in a cell about twice as large, at one k-point. In gaps over 2 eV the levels moved by 0.3% of the gap on average, the relaxation energies by 1.5% of their mean and the barriers by 5% of theirs. In narrower gaps those were 1.3%, 7% and 27%, the last mostly in a few cases. Cross-sections typically moved under twofold, but at worst by over 10⁵ (in Ge). By the later, fuller set of those repeats, about one in nine distances between the minima, and one in seven Huang–Rhys factors, moved by 10% or more. Searching 26 crossings in all coordinates changed their barriers by about 20% of their mean, and lowered 5 by over 0.1 eV. In a small cell, VASP's HSE06 repeated 172 sums of the two relaxation energies to 0.3% of their mean in the wider gaps, and to 0.5% in the narrower. In one more it ended in another electronic state, and was 55% higher. A barrier that rests on an extended curve is rough. Searching 61 defects again, with three times the random moves, found a lower state at 7 of their 183 stable charges (4%).", "definitions": "Q is the mass-weighted distance along the straight line from the higher charge's minimum (x = 0) to the lower's (x = 1). A charge's relaxation energy is its energy at the other's structure above its own minimum. Its phonon energy is from the cell's curvature along Q about that minimum, and its Huang–Rhys factor counts the phonons in its relaxation. A barrier on the curves is the least classical energy at which the two states meet, with the carrier at its band's edge. Tunnelling or a crossing off the line can make a real activation energy far lower, and a repulsive centre's field adds to it. Marcus's is (released − λ)²/4λ, for the mean relaxation energy λ, where the two are within twofold. A capture is inverted if it releases more than the final charge's relaxation energy. Light's energies are vertical ones, between the level and that band's edge. They're given where they lie in the gap and both charges keep the carrier on the defect, and don't show that it glows. A width is at half height, for a Gaussian. It takes one vibration along the line for all those in the cell, and so is narrower than they would give wherever soft and stiff ones both take part. A cross-section is for direct capture by many phonons alone, into one final structure, and is the coefficient over √(3kT/m), with the density-of-states mass. It leaves out capture through excited or hydrogen-like states, other vibrations, Auger capture and light, so a real one can be far larger. The carrier is taken to be in its band, though many oxides trap holes by themselves. A host's atom between the sites, with an empty site beside it, has sometimes just swung aside by about 1 Å, with its bonds whole. A small v is a vacancy.", "notes_with_values_in_HSE06_unless_they_name_another_method": ["Some of these results are doubtful; see the notes after them."], "band_gap_eV": {"HSE06": 5.77, "DD-r²SCAN": 6.95, "HISS": 6.62, "r²SCAN": 4.99}, "level_above_valence_band_eV": {"HSE06": 1.12, "DD-r²SCAN": 1.33, "HISS": 1.42, "r²SCAN": 0.25}, "distance_between_the_minima_u½Å": {"HSE06": 3.46, "DD-r²SCAN": 3.57, "HISS": 3.67, "r²SCAN": 3.4}, "longest_move_of_an_atom_Å": {"HSE06": 0.62, "DD-r²SCAN": 0.64, "HISS": 0.66, "r²SCAN": 0.6}, "part_of_each_relaxation_energy_from_ions_beyond_the_cell_eV": 0.21, "states": [{"charge": 0, "net_spin_μB": 0, "structure_in_HSE06": "One Mg lies on a 4-fold site of Si, with 4 N at 1.92 to 2.12 Å. One Ti lies on a 4-fold site of Si, with 4 N at 1.72 to 2.09 Å. Those two atoms are 2.92 Å apart. Of the host's other atoms, these have drawn together: N–N from 2.91 to 1.56 Å.", "relaxation_is_a_rough_one_from_an_extended_curve_in": "HSE06, DD-r²SCAN, HISS and r²SCAN", "relaxation_energy_eV": {"HSE06": 1.69, "DD-r²SCAN": 1.86, "HISS": 2.36}, "phonon_energy_meV": {"HSE06": 93, "DD-r²SCAN": 91, "HISS": 99, "r²SCAN": 83}, "Huang_Rhys_factor": {"HSE06": 18.0, "DD-r²SCAN": 20.0, "HISS": 23.0, "r²SCAN": 54.0}}, {"charge": -1, "net_spin_μB": 1, "structure_in_HSE06": "One Mg lies on a 4-fold site of Si, with 4 N at 1.92 to 2.01 Å. One Ti lies on a 4-fold site of Si, with 4 N at 1.75 to 1.94 Å. Those two atoms are 2.96 Å apart.", "relaxation_energy_eV": {"HSE06": 3.1, "DD-r²SCAN": 3.41, "HISS": 3.35, "r²SCAN": 3.14}, "phonon_energy_meV": {"HSE06": 34, "DD-r²SCAN": 37, "HISS": 38, "r²SCAN": 34}, "Huang_Rhys_factor": {"HSE06": 87.0, "DD-r²SCAN": 89.0, "HISS": 84.0, "r²SCAN": 88.0}}], "electron_capture": {"reaction": "Mg_Si–Ti_Si(0) + e⁻ → Mg_Si–Ti_Si(-1)", "centre": "neutral", "energy_released_eV": {"HSE06": 4.65, "DD-r²SCAN": 5.62, "HISS": 5.2, "r²SCAN": 4.74}, "barrier_rests_on_an_extended_curve_in": "DD-r²SCAN and HISS", "barrier_on_the_curves_eV": {"HSE06": "not found, as the level stops moving", "DD-r²SCAN": "0.7 to 1.5, by where the extension begins", "HISS": "0.3 to 0.7, by where the extension begins"}, "Marcus's_barrier_eV": {"HSE06": 0.53, "DD-r²SCAN": 0.85, "HISS": 0.48, "r²SCAN": 0.05}, "emitted_light_eV": {"HSE06": 1.55, "DD-r²SCAN": 2.21, "HISS": 1.85, "r²SCAN": 1.6}, "its_width_at_0_K_eV": {"HSE06": 0.57, "r²SCAN": 0.71}, "doubts_on_the_cross_section": "In r²SCAN the curves cross close to the minimum at which the coupling was taken, where a coupling that is linear in the move vanishes, so the cross-section may be off tenfold or more, mostly by being too small.", "direct_multiphonon_cross_section_at_300_K_cm²": {"r²SCAN": 8.1e-21}, "in_HSE06": {"coupling_eV_per_u½Å": 0.074, "coupling_taken_at": "Mg_Si–Ti_Si(0)", "Sommerfeld_factor_at_300_K": 1.0}}, "hole_capture": {"reaction": "Mg_Si–Ti_Si(-1) + h⁺ → Mg_Si–Ti_Si(0)", "centre": "attractive", "energy_released_eV": {"HSE06": 1.12, "DD-r²SCAN": 1.33, "HISS": 1.42, "r²SCAN": 0.25}, "barrier_rests_on_an_extended_curve_in": "r²SCAN", "barrier_on_the_curves_eV": {"r²SCAN": "0.4 to 0.7, by where the extension begins"}, "Marcus's_barrier_eV": {"HSE06": 0.17, "DD-r²SCAN": 0.16, "HISS": 0.18, "r²SCAN": 0.84}, "absorbed_light_that_frees_the_carrier_eV": {"HSE06": 4.22, "DD-r²SCAN": 4.74, "HISS": 4.77, "r²SCAN": 3.39}, "doubts_on_the_cross_section": "An attractive centre often captures much faster through its hydrogen-like states.", "direct_multiphonon_cross_section_at_300_K_cm²": {"HSE06": 4.4e-16, "DD-r²SCAN": 4.4e-15, "HISS": 1.3e-17}, "its_range_among_the_hybrids_in_decades": 2.5, "in_HSE06": {"coupling_eV_per_u½Å": 0.024, "coupling_taken_at": "Mg_Si–Ti_Si(0)", "Sommerfeld_factor_at_300_K": 21.0, "coefficient_at_300_K_cm³_per_s": 5e-09, "cross_section_cm²": {"150 K": 2.3e-17, "450 K": 1.6e-15}, "its_activation_energy_near_300_K_eV": 0.1}}, "agreement_between_methods": {"the_level_lies": {"in the gap's lower half": "HSE06, DD-r²SCAN, HISS and r²SCAN"}, "the_electron's_capture_is": {"inverted": "HSE06, DD-r²SCAN, HISS and r²SCAN"}, "the_hole's_capture_is": {"not inverted": "HSE06, DD-r²SCAN, HISS and r²SCAN"}, "range_of_λ_among_the_hybrids_as_percent_of_its_mean": 17}, "atoms_in_HSE06": {"orbital_that_takes_the_carrier": "By Löwdin's projections at x = 0.5 and one k-point, which can make like atoms differ, it has 43% on N7 (mostly p) and 32% on N6 (mostly p), and 3% on the half of the atoms that is furthest from the defect.", "bonds_and_near_distances_that_change_most_Å_from_0_to_-1": ["N7–N6 1.556 → 2.688", "Ti1–N6 2.094 → 1.939", "Si2–N6 1.862 → 1.712", "Si3–N6 1.860 → 1.712", "N7–Mg1 2.118 → 2.012", "Si1–N7 1.835 → 1.735"], "columns": "atom | place at x = 0, in Å from the defect's middle | move to x = 1, in Å | moments at x = 0 and 1, in μB | Bader charges likewise", "nearest_atoms": ["Mg1 | -0.01 -0.01 1.46 | -0.05 -0.03 0.02 | 0.00 0.01 | 1.70 1.70", "Ti1 | 0.01 0.01 -1.46 | -0.01 -0.02 -0.01 | 0.00 0.01 | 2.09 2.12", "N1 | -1.00 0.48 -0.15 | 0.03 0.04 0.02 | 0.00 0.00 | -1.86 -1.94", "N2 | -0.92 0.43 -3.04 | 0.01 0.01 -0.02 | 0.00 0.00 | -2.16 -2.17", "N3 | 0.23 -1.88 -1.44 | -0.01 -0.03 -0.01 | 0.00 0.00 | -2.16 -2.17", "N4 | -0.90 0.51 3.09 | -0.02 0.00 0.03 | 0.00 0.00 | -2.38 -2.38", "N5 | 0.26 -1.92 1.45 | -0.02 -0.02 0.00 | 0.00 0.00 | -2.38 -2.38", "N6 | 1.85 0.72 -0.78 | -0.07 -0.03 -0.51 | 0.00 0.14 | -1.55 -2.11", "N7 | 1.86 0.72 0.78 | -0.05 -0.02 0.62 | 0.00 0.60 | -1.59 -1.82", "Si1 | 1.87 2.46 1.38 | -0.01 -0.02 0.07 | 0.00 0.04 | 3.17 3.19", "Si2 | 1.88 2.49 -1.38 | -0.02 -0.09 -0.05 | 0.00 0.01 | 3.16 3.19", "Si3 | 3.16 -0.45 -1.38 | -0.08 0.04 -0.05 | 0.00 0.01 | 3.16 3.19", "N8 | 2.64 3.12 0.00 | 0.01 -0.15 0.00 | 0.00 0.01 | -2.40 -2.40"]}, "curves_in_HSE06": {"columns": "x | Q in u½Å | the cell's energy in eV above its own minimum, of Mg_Si–Ti_Si(0) | of Mg_Si–Ti_Si(-1). Brackets mark a point that the curve leaves out, as one charge's electrons are changing their state there or before it, and a dash one that wasn't obtained.", "points": ["-0.34 | -1.17 | 2.678 | (6.096)", "-0.27 | -0.94 | 1.458 | (4.827)", "-0.20 | -0.68 | 0.624 | 3.928", "-0.15 | -0.52 | 0.326 | 3.578", "0.00 | 0.00 | 0.000 | 2.896", "0.17 | 0.58 | 0.207 | 2.018", "0.33 | 1.15 | 0.603 | 1.136", "0.50 | 1.73 | 0.990 | 0.545", "0.67 | 2.30 | 1.245 | 0.209", "0.83 | 2.88 | 1.359 | 0.046", "1.00 | 3.46 | (1.425) | 0.000", "1.28 | 4.44 | (1.579) | 0.120", "1.63 | 5.64 | (2.053) | 0.628", "1.92 | 6.65 | – | 1.430", "2.21 | 7.64 | – | 2.632"]}, "host_crystal": {"primitive_cell_Å": ["0.0000 0.0000 -2.9061", "3.8027 -6.5865 0.0000", "-7.6055 0.0000 0.0000"], "supercell_matrix": [[0, 2, 1], [0, 1, -1], [-4, -1, 0]], "nearest_image_Å": 13.2, "means_over_directions_in_r²SCAN": {"optical_permittivity": 4.02, "static_permittivity": 7.75, "mean_longitudinal_optical_phonon_meV": 130}, "masses_of_one_band_and_valley_in_HSE06": {"electron": {"density_of_states": 0.71, "harmonic_mean": 0.47}, "hole": {"density_of_states": 1.0, "harmonic_mean": 0.96}}}, "notes_on_the_results": {"notes_with_values_in_HSE06_unless_they_name_another_method": ["In r²SCAN the search's lowest Mg_Si–Ti_Si(0) had a net spin of 2 μB, but that method's values here are at HSE06's spin.", "This Mg_Si–Ti_Si(-1) lies 0.05 eV above the lowest that was found at that charge. The level between the two charges' lowest states is at 1.06 eV from the valence band's edge.", "In HSE06 the level stops moving along the line before it reaches the conduction band. An excited state, which an extended curve may follow, or other motions could still take it there, so this doesn't show that electrons are captured slowly.", "In HSE06 the carrier moves to other atoms on the way to the conduction band, and the curves follow it. Its first orbital might still reach the band.", "In HSE06, DD-r²SCAN, HISS and r²SCAN an atom moves by over 0.6 Å, so one straight vibration describes the change only roughly.", "In DD-r²SCAN, HISS and r²SCAN the carrier changes its orbital on the defect between the minima. The curves keep to one orbital, so barriers beyond that change are less sure.", "In r²SCAN the carrier moves to other atoms on the way to the conduction band, and the curves follow it. Its first orbital might give a lower barrier."]}, "run_times": ["HSE06 relaxation and search for lower electronic states in our DFT code, 3 runs (168 atoms): 18 to 33 s each on one H100.", "HSE06 in our DFT code: both charges' relaxations, the points of both curves, and the searches for lower electronic states (168 atoms): 169 s on one H100.", "HSE06 relaxation of the perfect supercell, and band edges in the primitive cell, in our DFT code (168 atoms): 27 s on one H200.", "HSE06 electron–phonon couplings with the band edges in our DFT code (168 atoms): 49 s on one H100.", "DD-r²SCAN in our DFT code: both charges' relaxations, the points of both curves, and the searches for lower electronic states (168 atoms): 256 s on one H100.", "DD-r²SCAN relaxation of the perfect supercell, and band edges in the primitive cell, in our DFT code (168 atoms): 17 s on one H200.", "HISS in our DFT code: both charges' relaxations, the points of both curves, and the searches for lower electronic states (168 atoms): 251 s on one H100.", "HISS relaxation of the perfect supercell, and band edges in the primitive cell, in our DFT code (168 atoms): 37 s on one H200.", "r²SCAN in our DFT code: both charges' relaxations, the points of both curves, and the searches for lower electronic states (168 atoms): 685 s on 32 vCPUs (AMD EPYC 9755).", "r²SCAN relaxation of the perfect supercell, and band edges in the primitive cell, in our DFT code (168 atoms): 12 s on 32 vCPUs (AMD EPYC)."]}